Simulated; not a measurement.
{"formula": "C14H12MnN2O6", "space_group": "P2_1/c", "property": "orbital make-up of the electronic states", "method": {"name": "r²SCAN+rVV10, with Löwdin's projections of the states", "program": "our DFT code", "known_error": "In our tests on 61 crystals, our DFT code and VASP agreed within 0.05 eV on a centre and 1 point on a share nine times in ten, but another choice of orbitals often changes a share by 10 to 60% of itself, and typically moves a centre by 0.1 eV, or by 0.3 for an early metal's d and 0.7 for a metal's p."}, "notes": ["Our DFT code projects the states on free atoms' orbitals, made orthogonal by Löwdin's method, and our own script averages over energy, so counts and shares are approximate.", "A shell's centre is the mean energy of the middle 80% of its filled states, over all its element's atoms, and its marks are the means around their 10% and 90% points. Its count includes its share of the bonds, so a formally empty shell has one too.", "Energies are from the valence-band top, and states are counted down to −12 eV. A shell may have gaps between its marks, so its centre is a mean and needn't be a level. Weight in a distant band can pull a mark far out, and the centre too.", "The shares of the highest filled and the lowest empty state are means over any states that are degenerate with them. Those within 0.3 eV can differ, since a flatter band nearby can outweigh that state.", "The rest of the states lies in shells that aren't named, such as most elements' outer s, or in no orbital, as between the atoms. Most metals' empty p shells aren't projected on, so their neighbours' counts and shares take in part of that weight.", "The remaining notes are on the crystal's structure and ground state.", "Without a U, the gap in r²SCAN+rVV10 of a compound with moments on an open d shell can be several times too narrow.", "r²SCAN+rVV10 can choose the wrong magnetic order, or give one to a crystal that really has none."], "caution": "Some of these results are doubtful; see the notes after them.", "structure": {"cell": {"a": 14.626, "b": 6.685, "c": 7.102, "beta": 89.34}, "sites": [["N", "4e", 0.491, 0.0857, 0.9685], ["H", "4e", 0.0322, 0.639, 0.89], ["H", "4e", 0.0779, 0.623, 0.0866], ["H", "4e", 0.2034, 0.6329, 0.3066], ["H", "4e", 0.2608, 0.0048, 0.2912], ["H", "4e", 0.3634, 0.7018, 0.4037], ["H", "4e", 0.4214, 0.0744, 0.3957], ["Mn", "2a", 0, 0, 0], ["C", "4e", 0.1282, 0.2268, 0.7322], ["C", "4e", 0.2232, 0.1857, 0.7919], ["C", "4e", 0.2517, 0.5116, 0.3237], ["C", "4e", 0.2841, 0.1561, 0.317], ["C", "4e", 0.34, 0.5506, 0.3791], ["C", "4e", 0.3727, 0.1943, 0.3738], ["C", "4e", 0.4006, 0.109, 0.9068], ["O", "4e", 0.0688, 0.714, 0.9806], ["O", "4e", 0.0698, 0.083, 0.743], ["O", "4e", 0.1077, 0.1019, 0.1748]], "relaxed_in": "r²SCAN+rVV10", "starting_structure": "a measured one from the Crystallography Open Database"}, "values": {"filled_shells": {"N 2p": {"electrons_per_atom": 3.0, "centre_eV": -4.84, "lower_mark_eV": -8.4, "upper_mark_eV": -1.0}, "H 1s": {"electrons_per_atom": 0.6, "centre_eV": -7.11, "lower_mark_eV": -10.5, "upper_mark_eV": -4.0}, "Mn 3d": {"electrons_per_atom": 5.2, "centre_eV": -1.7, "lower_mark_eV": -5.0, "upper_mark_eV": -0.1}, "C 2p": {"electrons_per_atom": 2.6, "centre_eV": -5.71, "lower_mark_eV": -10.0, "upper_mark_eV": -2.0}, "O 2p": {"electrons_per_atom": 4.8, "centre_eV": -5.19, "lower_mark_eV": -9.0, "upper_mark_eV": -2.5}}, "shares_within_0.3_eV_of_the_valence_band_top_percent": {"Mn 3d": 66, "O 2p": 25, "C 2p": 5, "the rest": 4}, "shares_within_0.3_eV_of_the_conduction_band_bottom_percent": {"C 2p": 49, "N 2p": 40, "O 2p": 7, "Mn 3d": 1, "the rest": 2}, "shares_of_the_highest_filled_state_percent": {"Mn 3d": 65, "O 2p": 27, "C 2p": 3, "the rest": 5}, "shares_of_the_lowest_empty_state_percent": {"C 2p": 46, "N 2p": 41, "O 2p": 7, "Mn 3d": 1, "H 1s": 1, "the rest": 3}}, "ground_state": {"method": "r²SCAN+rVV10", "program": "our DFT code", "energy_above_hull_meV_per_atom": 212, "magnetic_order": "antiferromagnetic"}, "notes_on_the_results": {"notes": ["What a shell has below the lowest energy that is counted, as in the 2s bands of N, O and F, is left out, so its count can be short. That limit may run through a band here, so the marks and centres of H 1s may depend on it."]}, "run_times": {"this_property": ["Our DFT code, r²SCAN+rVV10 single point with density of states (70 atoms, 60 k-points, 288-point k-mesh for the density of states, spin-polarised): 6.3 min on 16 vCPUs (AMD EPYC)."]}}